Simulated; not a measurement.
{"formula": "Co2MnAl", "space_group": "P4/mmm", "property": "orbital make-up of the electronic states", "method": {"name": "r²SCAN, with Löwdin's projections of the states", "program": "our DFT code", "known_error": "In our tests on 61 crystals, our DFT code and VASP agreed within 0.05 eV on a centre and 1 point on a share nine times in ten, but another choice of orbitals often changes a share by 10 to 60% of itself, and typically moves a centre by 0.1 eV, or by 0.3 for an early metal's d and 0.7 for a metal's p."}, "notes": ["Our DFT code projects the states on free atoms' orbitals, made orthogonal by Löwdin's method, and our own script averages over energy, so counts and shares are approximate.", "A shell's centre is the mean energy of the middle 80% of its filled states, over all its element's atoms, and its marks are the means around their 10% and 90% points. Its count includes its share of the bonds, so a formally empty shell has one too.", "Energies are from the Fermi level, and states are counted down to −12 eV, or −17 for Al 3p. A shell may have gaps between its marks, so its centre is a mean and needn't be a level. Weight in a distant band can pull a mark far out, and the centre too.", "Densities of states are of both spins, and are converged to about 5%, except beside narrow peaks and in dips. Those at the Fermi level are averaged over about 0.1 eV, so beside a steep edge they take in its tail.", "The rest of the states lies in shells that aren't named, such as most elements' outer s, or in no orbital, as between the atoms. Most metals' empty p shells aren't projected on, so their neighbours' counts and shares take in part of that weight.", "The remaining notes are on the crystal's structure and ground state.", "r²SCAN puts the magnetic metals Cr, Fe and Co too low in energy beside many of their compounds, so one that has been made can seem unstable, most of all where that element is among its competing phases.", "r²SCAN can give a metal moments that are too large, or that the real one lacks, and can choose the wrong order."], "caution": "The crystal's structure or ground state is in some doubt; see the notes after the results.", "values": {"filled_shells": {"Co 3d": {"electrons_per_atom": 8.0, "centre_eV": -1.69, "lower_mark_eV": -3.6, "upper_mark_eV": -0.5}, "Mn 3d": {"electrons_per_atom": 5.7, "centre_eV": -2.21, "lower_mark_eV": -4.3, "upper_mark_eV": -0.7}, "Al 3p": {"electrons_per_atom": 2.5, "centre_eV": -3.74, "lower_mark_eV": -6.8, "upper_mark_eV": -1.2}}, "states_at_the_fermi_level_per_eV_per_atom": 0.43, "mean_states_per_eV_per_atom_in_ranges_from_the_fermi_level": {"−1.5 to 0 eV": 1.84, "−0.3 to 0 eV": 0.7, "0 to 0.3 eV": 0.34, "0 to 1.5 eV": 0.25}, "shares_at_the_fermi_level_percent": {"Co 3d": 58, "Mn 3d": 21, "Al 3p": 7, "the rest": 14}, "states_at_the_fermi_level_per_eV_per_atom_of_its_element": {"Co 3d": 0.5, "Mn 3d": 0.35, "Al 3p": 0.13}}, "structure": {"cell": {"a": 3.991, "c": 2.851}, "sites": [["Co", "2e", 0, 0.5, 0.5], ["Mn", "1a", 0, 0, 0], ["Al", "1c", 0.5, 0.5, 0]], "relaxed_in": "r²SCAN", "starting_structure": "a calculated one from the Open Quantum Materials Database"}, "ground_state": {"method": "r²SCAN", "program": "our DFT code", "energy_above_hull_meV_per_atom": 28, "magnetic_order": "ferromagnetic"}, "notes_on_the_results": {"notes": ["Within 1.5 eV of the Fermi level the density of states, per eV and atom and averaged over about 0.1 eV, is highest (2.70) at −1.05 eV. It stays above half of that from −1.98 to −0.33 eV, which reaches beyond those 1.5 eV. Within 1.5 eV of the Fermi level it is lowest (0.17) at +1.30 eV.", "The remaining notes are on the crystal's structure and ground state.", "Another structure of this formula, one from the Materials Project in space group Fm-3m, lies 20 meV per atom below the crystal."]}, "run_times": {"this_property": ["Our DFT code, r²SCAN single point with density of states (4 atoms, 972 k-points, 6,647-point k-mesh for the density of states, spin-polarised): 47 s on 4 vCPUs (AMD EPYC)."]}}